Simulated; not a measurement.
{"formula": "SrCa2As2", "space_group": "P-3m1", "property": "band gap under pressure", "method": {"name": "r²SCAN+rVV10, from cells of slightly less and more volume with the shape and atoms relaxed, at 0 K", "program": "dft", "known_error": "In our tests of r²SCAN on nine mostly stiff crystals without moments, the gap's dE/d ln V was on average 1.0 eV from the measured one and its dE/dP 7 meV per GPa, though a soft crystal's error per GPa can be many times that."}, "notes": ["The remaining notes are on the crystal's structure and ground state.", "The gap in r²SCAN+rVV10 is typically 20 to 30% too narrow, by our tests."], "caution": "Some of these results are doubtful; see the notes after them.", "structure": {"cell": {"a": 4.798, "c": 7.574}, "sites": [["Sr", "1a", 0, 0, 0], ["Ca", "2d", "1/3", "2/3", 0.3532], ["As", "2d", "1/3", "2/3", 0.7575]], "relaxed_in": "r²SCAN+rVV10", "starting_structure": "a calculated one from the Alexandria database"}, "values": {"gap_slope_with_pressure_meV_per_GPa": -35.0, "gap_slope_with_log_volume_eV": 1.4, "least_direct_gap_slope_with_log_volume_eV": null, "hydrostatic_bulk_modulus_GPa": 40.1}, "ground_state": {"method": "r²SCAN+rVV10", "program": "dft", "energy_above_hull_meV_per_atom": 0, "band_gap_eV": 1.85, "magnetic_order": "none"}, "notes_on_the_results": {"notes": ["With 2% less and more volume (steps of 0.02 in ln V), and the shape and atoms relaxed, the pressure changes by +0.83 and −0.77 GPa, which is a bulk modulus of 40.1 GPa. Each 1% of volume changes a by 0.22% and c by 0.56%.", "The r²SCAN+rVV10 gap changes by −29 meV when squeezed and by +27 meV when stretched, so dE/d ln V is 1.40 eV and dE/dP is −35.0 meV per GPa.", "The least direct gap changes by −1 meV when squeezed and by −16 meV when stretched. Those make no single slope. The squeezed side alone gives a dE/d ln V of 0.04 eV and the stretched side −0.81, and neither counts as a result."]}, "run_times": {"this_property": ["r²SCAN+rVV10 relaxation in a fixed cell, 7 runs (5 atoms, 288 k-points): from 7 s (2 steps) to 22 s (4 steps) on 4 vCPUs (AMD EPYC), summing to 82 s.", "r²SCAN+rVV10 single point with band energies, 3 runs (5 atoms, 75 k-points, bands at 24 k-points): 7 s each on 4 vCPUs (AMD EPYC), summing to 21 s.", "Together these used 6.9 vCPU-minutes."]}}